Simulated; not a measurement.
{"formula": "ScZn", "space_group": "Pm-3m", "property": "optical response and colour of a metal", "method": {"name": "r²SCAN", "program": "dft", "known_error": "In our tests on 21 metals, its reflectance near 633 nm missed the measured one by 4 percentage points in the median, but by 19 to 28 in copper, TiN and AuAl₂, and in an earlier test by 38 in VN."}, "notes": ["The spectrum is that of independent particles, without local fields or spin–orbit coupling. The free electrons' damping isn't calculated, but taken as 0.1 eV. The transitions between bands are smeared by 0.1 eV, and their lifetimes, which would smooth peaks and dips, are left out.", "A reflectance is a flat surface's at normal incidence, and the colour is that of its mirror reflection in daylight. They and ε are means over polarisations. The film is free-standing and has that mean ε, and the sunlight is AM1.5G. The sphere is far smaller than the wavelength, and a value for a range is a mean over photon energy.", "The lowest plasmon is taken as the first energy at which ε₁ rises through zero with an ε₂ under 2, or under 5 if that zero is sharp. The strongest peak of energy loss can lie far higher. Over 8 eV ε₁ often grazes zero, so the plasmon can be many eV wide, and another zero could have counted. Its energy hasn't been tested against measurement."], "values": {"unscreened_plasma_energy_of_free_electrons_eV": 4.76, "lowest_plasmon_eV": 13.42, "interband_onset_eV": null, "reflectance_percent": {"450 nm": 46, "550 nm": 48, "633 nm": 50, "650 nm": 50}, "permittivity_at_633_nm": {"ε1": 1.7, "ε2": 17}, "interband_ε2": {"0.5 eV": 1.3, "0.75 eV": 1.1, "1 eV": 3.7, "1.25 eV": 16, "1.5 eV": 22, "2 eV": 17, "3 eV": 13, "5 eV": 7.8}, "colour_CIELAB": {"L*": 75, "a*": 0, "b*": 3, "C*": 3}, "sunlight_absorbed_by_an_opaque_piece_percent": 49, "daylight_through_a_10_nm_film_percent": 29, "absorption_of_a_small_sphere_in_water_um2_per_um3": {"400 to 700 nm": 17, "700 to 1350 nm": 7.0}, "mean_interband_ε2_from_800_to_2500_nm": 8.6}, "structure": {"cell": {"a": 3.33}, "sites": [["Sc", "1a", 0, 0, 0], ["Zn", "1b", 0.5, 0.5, 0.5]], "relaxed_in": "r²SCAN", "starting_structure": "a measured one from the Crystallography Open Database"}, "ground_state": {"method": "r²SCAN", "program": "dft", "energy_above_hull_meV_per_atom": 0, "magnetic_order": "none"}, "notes_on_the_results": {"notes": ["The mean ε₁ first rises through zero at 0.98 eV, but with an ε₂ of 5.6 that is too damped to count as a plasmon. The lowest zero that is sharp, or has little loss, is the plasmon at 13.42 eV.", "Up to 8 eV, the mean ε₂ of the transitions between bands has local peaks of 22 at 1.5 eV and 13 at 6.0 eV. It is already over 1 at 0.3 eV, the lowest energy that is looked at, so no onset is given. A clear window, in which it stays under 1 just above the plasmon, is looked for only where the plasmon lies under 5 eV.", "Between 0.5 and 5 eV, a small sphere of it in water absorbs with its most prominent peak at 0.93 eV, where its cross-section for each volume is 19 μm² per μm³ and ε is −3.5 + 5.2i. By 5 eV that cross-section has risen further, to 59. The sphere's plasmon needs ε₁ near −3.5 and a small ε₂."]}, "run_times": {"this_property": ["r²SCAN single point with independent-particle optics (2 atoms, 1,458 k-points, 17 empty bands): 10 s on 4 vCPUs (Intel Xeon)."]}}